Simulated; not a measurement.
{"series": "dissociative adsorption, as the reaction changes (crystal: 4H-SiC; face: (000-1) with bilayer steps; cover of the other sites: H; at two neighbouring atoms of a step's edge (bare Si and bare Si))", "what_changes": "the reaction", "about": "These values are gathered from the members' own records, and the series may have further members that aren't given here. A pair of members is compared in the methods that have both. The methods disagree on it if two put it in opposite orders, each by more than any stated margin, and it's otherwise too close to tell if one is within that margin. Signs are counted likewise. A percentage is null where the mean size is within the margin. Agreement between methods doesn't show that they're right.", "quantities": [{"quantity": "the barrier from the lowest earlier minimum on the surface to the saddle, in eV", "methods_and_checks": ["Plane-wave PAW DFT on slabs in the DFT code, with no zero-point terms. A learned potential proposed the structures, r²SCAN+rVV10 converged them, and any other method is a single point on those. This sort of step missed our check against measurements. Against 3 measured activation energies of hydrides' and HCl's sticking on Si(001) and Ge(001), with zero-point terms added and the lowest of our mechanisms for each, r²SCAN+rVV10 was off by 0.33 eV on average (98% of their mean size), and too low in each. On the same structures the error was 0.26 eV (77%) in HSE06-D3(BJ), 0.21 eV (62%) in rev-vdW-DF2, 0.19 eV (57%) in RPBE. An apparent activation energy of sticking is only a rough measure of the saddle's energy from the gas. RPBE has no dispersion term, so can put a state that dispersion binds, as it does a large adsorbed molecule, far too high. The methods' agreement is therefore also counted without it."], "members": [{"member": "Al(CH₃)₃(g) → Al(CH₃)₂* + CH₃*", "note": "A path with no barrier was found."}, {"member": "AlCl₃(g) → AlCl₂* + Cl*", "note": "No stable product was found."}, {"member": "B(CH₃)₃(g) → B(CH₃)₂* + CH₃*", "note": "Its own record lists a doubt.", "r²SCAN+rVV10": 0.26, "HSE06-D3(BJ)": 0.23, "rev-vdW-DF2": 0.3, "RPBE": 0.35, "ωB97M-V": 0.2}, {"member": "BH₃(g) → BH₂* + H*", "note": "A path with no barrier was found."}, {"member": "CH₃Cl(g) → CH₃* + Cl*", "note": "No path was found."}, {"member": "C₃H₈(g) → CH(CH₃)₂* + H*", "note": "Its own record lists a doubt. The program warned of one of its states in rev-vdW-DF2 and RPBE.", "r²SCAN+rVV10": 1.0, "HSE06-D3(BJ)": 0.93, "rev-vdW-DF2": 0.77, "RPBE": 1.3, "ωB97M-V": 0.8}, {"member": "GeH₄(g) → GeH₃* + H*", "note": "Its own record lists a doubt.", "r²SCAN+rVV10": 0.04, "HSE06-D3(BJ)": 0.01, "rev-vdW-DF2": -0.07, "RPBE": 0.09, "ωB97M-V": 0.11}, {"member": "H₂O(g) → OH* + H*", "note": "No path was found."}, {"member": "NH₃(g) → NH₂* + H*", "note": "Its own record lists a doubt.", "r²SCAN+rVV10": 0.01, "HSE06-D3(BJ)": 0.04, "rev-vdW-DF2": 0.02, "RPBE": 0.03, "ωB97M-V": 0.08}, {"member": "PH₃(g) → PH₂* + H*", "note": "Its own record lists a doubt.", "r²SCAN+rVV10": 0.22, "HSE06-D3(BJ)": 0.22, "rev-vdW-DF2": 0.22, "RPBE": 0.3, "ωB97M-V": 0.03}, {"member": "SiCl₃CH₃(g) → SiCl₂CH₃* + Cl*", "note": "Its own record lists a doubt. The program warned of one of its states in rev-vdW-DF2 and RPBE.", "r²SCAN+rVV10": 0.48, "HSE06-D3(BJ)": 0.34, "rev-vdW-DF2": 0.21, "RPBE": 0.56}, {"member": "SiCl₄(g) → SiCl₃* + Cl*", "note": "Its own record lists a doubt.", "r²SCAN+rVV10": 0.49, "HSE06-D3(BJ)": 0.44, "rev-vdW-DF2": 0.23, "RPBE": 0.57}, {"member": "SiF₄(g) → SiF₃* + F*", "note": "Its own record lists a doubt. The program warned of one of its states in rev-vdW-DF2 and RPBE.", "r²SCAN+rVV10": 0.29, "HSE06-D3(BJ)": 0.31, "rev-vdW-DF2": 0.09, "RPBE": 0.33}, {"member": "SiHCl₃(g) → SiCl₃* + H*", "note": "Its own record lists a doubt. The program warned of one of its states in rev-vdW-DF2 and RPBE.", "r²SCAN+rVV10": 0.05, "HSE06-D3(BJ)": 0.02, "rev-vdW-DF2": -0.01, "RPBE": 0.11, "ωB97M-V": 0.14}, {"member": "SiHCl₃(g) → SiHCl₂* + Cl*", "note": "Its own record lists a doubt.", "r²SCAN+rVV10": 0.32, "HSE06-D3(BJ)": 0.28, "rev-vdW-DF2": 0.11, "RPBE": 0.37}, {"member": "SiH₂Cl₂(g) → SiHCl₂* + H*", "note": "No path was found."}, {"member": "SiH₂Cl₂(g) → SiH₂Cl* + Cl*", "note": "No path was found."}, {"member": "SiH₃CH₃(g) → SiH₂CH₃* + H*", "note": "Its own record lists a doubt. The program warned of one of its states in rev-vdW-DF2 and RPBE.", "r²SCAN+rVV10": 0.08, "HSE06-D3(BJ)": 0.03, "rev-vdW-DF2": -0.05, "RPBE": 0.18, "ωB97M-V": 0.14}, {"member": "SiH₃Cl(g) → SiH₃* + Cl*", "note": "No path was found."}, {"member": "SiH₄(g) → SiH₃* + H*", "note": "Its own record lists a doubt.", "r²SCAN+rVV10": 0.04, "HSE06-D3(BJ)": 0.0, "rev-vdW-DF2": -0.07, "RPBE": 0.1, "ωB97M-V": 0.1}, {"member": "Si₂H₆(g) → SiH₃* + SiH₃*", "note": "No path was found."}], "agreement": {"margin": 0.03, "all methods but RPBE": {"on_each_member's_sign": {"agree": 6, "disagree": 3, "too_close_to_tell": 3}, "on_each_pair's_order": {"agree": 39, "disagree": 12, "too_close_to_tell": 15}}, "all methods": {"on_each_member's_sign": {"agree": 6, "disagree": 3, "too_close_to_tell": 3}, "on_each_pair's_order": {"agree": 39, "disagree": 15, "too_close_to_tell": 12}}, "HSE06-D3(BJ) against r²SCAN+rVV10": {"on_each_member's_sign": {"agree": 7, "disagree": 0, "too_close_to_tell": 5}, "on_each_pair's_order": {"agree": 51, "disagree": 0, "too_close_to_tell": 15}, "mean_difference": -0.0358, "mean_absolute_difference_as_percent_of_the_mean_size": 16.2, "mean_absolute_difference_in_changes_between_members_as_percent_of_their_mean_size": 15.8}, "rev-vdW-DF2 against r²SCAN+rVV10": {"on_each_member's_sign": {"agree": 7, "disagree": 3, "too_close_to_tell": 2}, "on_each_pair's_order": {"agree": 46, "disagree": 6, "too_close_to_tell": 14}, "mean_difference": -0.128, "mean_absolute_difference_as_percent_of_the_mean_size": 49.7, "mean_absolute_difference_in_changes_between_members_as_percent_of_their_mean_size": 42.4}, "ωB97M-V against r²SCAN+rVV10": {"on_each_member's_sign": {"agree": 6, "disagree": 0, "too_close_to_tell": 2}, "on_each_pair's_order": {"agree": 16, "disagree": 5, "too_close_to_tell": 7}, "mean_difference": -0.0125, "mean_absolute_difference_as_percent_of_the_mean_size": 47.1, "mean_absolute_difference_in_changes_between_members_as_percent_of_their_mean_size": 43.3}, "RPBE against r²SCAN+rVV10": {"on_each_member's_sign": {"agree": 11, "disagree": 0, "too_close_to_tell": 1}, "on_each_pair's_order": {"agree": 55, "disagree": 0, "too_close_to_tell": 11}, "mean_difference": 0.0842, "mean_absolute_difference_as_percent_of_the_mean_size": 30.8, "mean_absolute_difference_in_changes_between_members_as_percent_of_their_mean_size": 20.6}}}, {"quantity": "the largest rise on the whole way from the reactants to the products, any desorption included, in eV", "methods_and_checks": ["Plane-wave PAW DFT on slabs in the DFT code, with no zero-point terms. A learned potential proposed the structures, r²SCAN+rVV10 converged them, and any other method is a single point on those. This sort of step missed our check against measurements. Against 3 measured activation energies of hydrides' and HCl's sticking on Si(001) and Ge(001), with zero-point terms added and the lowest of our mechanisms for each, r²SCAN+rVV10 was off by 0.33 eV on average (98% of their mean size), and too low in each. On the same structures the error was 0.26 eV (77%) in HSE06-D3(BJ), 0.21 eV (62%) in rev-vdW-DF2, 0.19 eV (57%) in RPBE. An apparent activation energy of sticking is only a rough measure of the saddle's energy from the gas. RPBE has no dispersion term, so can put a state that dispersion binds, as it does a large adsorbed molecule, far too high. The methods' agreement is therefore also counted without it."], "members": [{"member": "Al(CH₃)₃(g) → Al(CH₃)₂* + CH₃*", "note": "No saddle was found. Its own record lists a doubt.", "r²SCAN+rVV10": 0.0}, {"member": "AlCl₃(g) → AlCl₂* + Cl*", "note": "No stable product was found."}, {"member": "B(CH₃)₃(g) → B(CH₃)₂* + CH₃*", "note": "Its own record lists a doubt.", "r²SCAN+rVV10": 0.26, "HSE06-D3(BJ)": 0.23, "rev-vdW-DF2": 0.3, "RPBE": 0.35, "ωB97M-V": 0.2}, {"member": "BH₃(g) → BH₂* + H*", "note": "No saddle was found. Its own record lists a doubt.", "r²SCAN+rVV10": 0.0}, {"member": "CH₃Cl(g) → CH₃* + Cl*", "note": "No path was found."}, {"member": "C₃H₈(g) → CH(CH₃)₂* + H*", "note": "Its own record lists a doubt. The program warned of one of its states in rev-vdW-DF2 and RPBE.", "r²SCAN+rVV10": 1.0, "HSE06-D3(BJ)": 0.93, "rev-vdW-DF2": 0.77, "RPBE": 1.47, "ωB97M-V": 0.8}, {"member": "GeH₄(g) → GeH₃* + H*", "note": "Its own record lists a doubt.", "r²SCAN+rVV10": 0.04, "HSE06-D3(BJ)": 0.01, "rev-vdW-DF2": 0.0, "RPBE": 0.18, "ωB97M-V": 0.11}, {"member": "H₂O(g) → OH* + H*", "note": "No path was found."}, {"member": "NH₃(g) → NH₂* + H*", "note": "Its own record lists a doubt.", "r²SCAN+rVV10": 0.01, "HSE06-D3(BJ)": 0.04, "rev-vdW-DF2": 0.02, "RPBE": 0.03, "ωB97M-V": 0.08}, {"member": "PH₃(g) → PH₂* + H*", "note": "Its own record lists a doubt.", "r²SCAN+rVV10": 0.22, "HSE06-D3(BJ)": 0.22, "rev-vdW-DF2": 0.22, "RPBE": 0.3, "ωB97M-V": 0.03}, {"member": "SiCl₃CH₃(g) → SiCl₂CH₃* + Cl*", "note": "Its own record lists a doubt. The program warned of one of its states in rev-vdW-DF2 and RPBE.", "r²SCAN+rVV10": 0.48, "HSE06-D3(BJ)": 0.34, "rev-vdW-DF2": 0.21, "RPBE": 0.71}, {"member": "SiCl₄(g) → SiCl₃* + Cl*", "note": "Its own record lists a doubt.", "r²SCAN+rVV10": 0.49, "HSE06-D3(BJ)": 0.44, "rev-vdW-DF2": 0.23, "RPBE": 0.76}, {"member": "SiF₄(g) → SiF₃* + F*", "note": "Its own record lists a doubt. The program warned of one of its states in rev-vdW-DF2 and RPBE.", "r²SCAN+rVV10": 0.29, "HSE06-D3(BJ)": 0.31, "rev-vdW-DF2": 0.09, "RPBE": 0.41}, {"member": "SiHCl₃(g) → SiCl₃* + H*", "note": "Its own record lists a doubt. The program warned of one of its states in rev-vdW-DF2 and RPBE.", "r²SCAN+rVV10": 0.05, "HSE06-D3(BJ)": 0.02, "rev-vdW-DF2": 0.0, "RPBE": 0.26, "ωB97M-V": 0.14}, {"member": "SiHCl₃(g) → SiHCl₂* + Cl*", "note": "Its own record lists a doubt.", "r²SCAN+rVV10": 0.32, "HSE06-D3(BJ)": 0.28, "rev-vdW-DF2": 0.11, "RPBE": 0.53}, {"member": "SiH₂Cl₂(g) → SiHCl₂* + H*", "note": "No path was found."}, {"member": "SiH₂Cl₂(g) → SiH₂Cl* + Cl*", "note": "No path was found."}, {"member": "SiH₃CH₃(g) → SiH₂CH₃* + H*", "note": "Its own record lists a doubt. The program warned of one of its states in rev-vdW-DF2 and RPBE.", "r²SCAN+rVV10": 0.08, "HSE06-D3(BJ)": 0.03, "rev-vdW-DF2": 0.0, "RPBE": 0.29, "ωB97M-V": 0.14}, {"member": "SiH₃Cl(g) → SiH₃* + Cl*", "note": "No path was found."}, {"member": "SiH₄(g) → SiH₃* + H*", "note": "Its own record lists a doubt.", "r²SCAN+rVV10": 0.04, "HSE06-D3(BJ)": 0.0, "rev-vdW-DF2": 0.0, "RPBE": 0.18, "ωB97M-V": 0.1}, {"member": "Si₂H₆(g) → SiH₃* + SiH₃*", "note": "No path was found."}], "agreement": {"margin": 0.03, "all methods but RPBE": {"on_each_member's_sign": {"agree": 6, "disagree": 0, "too_close_to_tell": 6}, "on_each_pair's_order": {"agree": 39, "disagree": 11, "too_close_to_tell": 16}}, "all methods": {"on_each_member's_sign": {"agree": 6, "disagree": 0, "too_close_to_tell": 6}, "on_each_pair's_order": {"agree": 39, "disagree": 12, "too_close_to_tell": 15}}, "HSE06-D3(BJ) against r²SCAN+rVV10": {"on_each_member's_sign": {"agree": 7, "disagree": 0, "too_close_to_tell": 5}, "on_each_pair's_order": {"agree": 51, "disagree": 0, "too_close_to_tell": 15}, "mean_difference": -0.0358, "mean_absolute_difference_as_percent_of_the_mean_size": 16.2, "mean_absolute_difference_in_changes_between_members_as_percent_of_their_mean_size": 15.8}, "rev-vdW-DF2 against r²SCAN+rVV10": {"on_each_member's_sign": {"agree": 7, "disagree": 0, "too_close_to_tell": 5}, "on_each_pair's_order": {"agree": 46, "disagree": 5, "too_close_to_tell": 15}, "mean_difference": -0.111, "mean_absolute_difference_as_percent_of_the_mean_size": 43.6, "mean_absolute_difference_in_changes_between_members_as_percent_of_their_mean_size": 44.0}, "ωB97M-V against r²SCAN+rVV10": {"on_each_member's_sign": {"agree": 6, "disagree": 0, "too_close_to_tell": 2}, "on_each_pair's_order": {"agree": 16, "disagree": 5, "too_close_to_tell": 7}, "mean_difference": -0.0125, "mean_absolute_difference_as_percent_of_the_mean_size": 47.1, "mean_absolute_difference_in_changes_between_members_as_percent_of_their_mean_size": 43.3}, "RPBE against r²SCAN+rVV10": {"on_each_member's_sign": {"agree": 11, "disagree": 0, "too_close_to_tell": 1}, "on_each_pair's_order": {"agree": 56, "disagree": 0, "too_close_to_tell": 10}, "mean_difference": 0.182, "mean_absolute_difference_as_percent_of_the_mean_size": 66.8, "mean_absolute_difference_in_changes_between_members_as_percent_of_their_mean_size": 41.8}}}, {"quantity": "the saddle's energy from the gas, in eV", "methods_and_checks": ["Plane-wave PAW DFT on slabs in the DFT code, with no zero-point terms. A learned potential proposed the structures, r²SCAN+rVV10 converged them, and any other method is a single point on those. This sort of step missed our check against measurements. Against 3 measured activation energies of hydrides' and HCl's sticking on Si(001) and Ge(001), with zero-point terms added and the lowest of our mechanisms for each, r²SCAN+rVV10 was off by 0.33 eV on average (98% of their mean size), and too low in each. On the same structures the error was 0.26 eV (77%) in HSE06-D3(BJ), 0.21 eV (62%) in rev-vdW-DF2, 0.19 eV (57%) in RPBE. An apparent activation energy of sticking is only a rough measure of the saddle's energy from the gas. RPBE has no dispersion term, so can put a state that dispersion binds, as it does a large adsorbed molecule, far too high. The methods' agreement is therefore also counted without it."], "members": [{"member": "Al(CH₃)₃(g) → Al(CH₃)₂* + CH₃*", "note": "A path with no barrier was found."}, {"member": "AlCl₃(g) → AlCl₂* + Cl*", "note": "No stable product was found."}, {"member": "B(CH₃)₃(g) → B(CH₃)₂* + CH₃*", "note": "Its own record lists a doubt. The program warned of one of its states in RPBE.", "r²SCAN+rVV10": -0.79, "HSE06-D3(BJ)": -1.09, "rev-vdW-DF2": -0.91, "RPBE": 0.3, "ωB97M-V": -1.26}, {"member": "BH₃(g) → BH₂* + H*", "note": "A path with no barrier was found."}, {"member": "CH₃Cl(g) → CH₃* + Cl*", "note": "No path was found."}, {"member": "C₃H₈(g) → CH(CH₃)₂* + H*", "note": "Its own record lists a doubt. The program warned of one of its states in RPBE.", "r²SCAN+rVV10": 0.7, "HSE06-D3(BJ)": 0.54, "rev-vdW-DF2": 0.46, "RPBE": 1.47, "ωB97M-V": 0.44}, {"member": "GeH₄(g) → GeH₃* + H*", "note": "Its own record lists a doubt. The program warned of one of its states in RPBE.", "r²SCAN+rVV10": -0.19, "HSE06-D3(BJ)": -0.35, "rev-vdW-DF2": -0.32, "RPBE": 0.18, "ωB97M-V": -0.16}, {"member": "H₂O(g) → OH* + H*", "note": "No path was found."}, {"member": "NH₃(g) → NH₂* + H*", "note": "Its own record lists a doubt. The program warned of one of its states in RPBE.", "r²SCAN+rVV10": -1.15, "HSE06-D3(BJ)": -1.28, "rev-vdW-DF2": -1.25, "RPBE": -0.59, "ωB97M-V": -1.47}, {"member": "PH₃(g) → PH₂* + H*", "note": "Its own record lists a doubt. The program warned of one of its states in RPBE.", "r²SCAN+rVV10": -0.38, "HSE06-D3(BJ)": -0.64, "rev-vdW-DF2": -0.54, "RPBE": 0.12, "ωB97M-V": -0.61}, {"member": "SiCl₃CH₃(g) → SiCl₂CH₃* + Cl*", "note": "Its own record lists a doubt. The program warned of one of its states in RPBE.", "r²SCAN+rVV10": 0.06, "HSE06-D3(BJ)": -0.25, "rev-vdW-DF2": -0.22, "RPBE": 0.71}, {"member": "SiCl₄(g) → SiCl₃* + Cl*", "note": "Its own record lists a doubt. The program warned of one of its states in RPBE.", "r²SCAN+rVV10": 0.09, "HSE06-D3(BJ)": -0.14, "rev-vdW-DF2": -0.18, "RPBE": 0.76}, {"member": "SiF₄(g) → SiF₃* + F*", "note": "Its own record lists a doubt. The program warned of one of its states in RPBE.", "r²SCAN+rVV10": -0.01, "HSE06-D3(BJ)": -0.03, "rev-vdW-DF2": -0.17, "RPBE": 0.41}, {"member": "SiHCl₃(g) → SiCl₃* + H*", "note": "Its own record lists a doubt. The program warned of one of its states in RPBE.", "r²SCAN+rVV10": -0.35, "HSE06-D3(BJ)": -0.58, "rev-vdW-DF2": -0.45, "RPBE": 0.26, "ωB97M-V": -0.32}, {"member": "SiHCl₃(g) → SiHCl₂* + Cl*", "note": "Its own record lists a doubt. The program warned of one of its states in RPBE.", "r²SCAN+rVV10": -0.07, "HSE06-D3(BJ)": -0.28, "rev-vdW-DF2": -0.3, "RPBE": 0.53}, {"member": "SiH₂Cl₂(g) → SiHCl₂* + H*", "note": "No path was found."}, {"member": "SiH₂Cl₂(g) → SiH₂Cl* + Cl*", "note": "No path was found."}, {"member": "SiH₃CH₃(g) → SiH₂CH₃* + H*", "note": "Its own record lists a doubt. The program warned of one of its states in RPBE.", "r²SCAN+rVV10": -0.19, "HSE06-D3(BJ)": -0.36, "rev-vdW-DF2": -0.34, "RPBE": 0.29, "ωB97M-V": -0.18}, {"member": "SiH₃Cl(g) → SiH₃* + Cl*", "note": "No path was found."}, {"member": "SiH₄(g) → SiH₃* + H*", "note": "Its own record lists a doubt. The program warned of one of its states in RPBE.", "r²SCAN+rVV10": -0.21, "HSE06-D3(BJ)": -0.37, "rev-vdW-DF2": -0.34, "RPBE": 0.18, "ωB97M-V": -0.18}, {"member": "Si₂H₆(g) → SiH₃* + SiH₃*", "note": "No path was found."}], "agreement": {"margin": 0.03, "all methods but RPBE": {"on_each_member's_sign": {"agree": 9, "disagree": 2, "too_close_to_tell": 1}, "on_each_pair's_order": {"agree": 57, "disagree": 2, "too_close_to_tell": 7}}, "all methods": {"on_each_member's_sign": {"agree": 2, "disagree": 10}, "on_each_pair's_order": {"agree": 48, "disagree": 9, "too_close_to_tell": 9}}, "HSE06-D3(BJ) against r²SCAN+rVV10": {"on_each_member's_sign": {"agree": 9, "disagree": 2, "too_close_to_tell": 1}, "on_each_pair's_order": {"agree": 58, "disagree": 2, "too_close_to_tell": 6}, "mean_difference": -0.195, "mean_absolute_difference_as_percent_of_the_mean_size": 55.8, "mean_absolute_difference_in_changes_between_members_as_percent_of_their_mean_size": 18.0}, "rev-vdW-DF2 against r²SCAN+rVV10": {"on_each_member's_sign": {"agree": 9, "disagree": 2, "too_close_to_tell": 1}, "on_each_pair's_order": {"agree": 58, "disagree": 1, "too_close_to_tell": 7}, "mean_difference": -0.173, "mean_absolute_difference_as_percent_of_the_mean_size": 49.4, "mean_absolute_difference_in_changes_between_members_as_percent_of_their_mean_size": 14.8}, "ωB97M-V against r²SCAN+rVV10": {"on_each_member's_sign": {"agree": 8, "disagree": 0}, "on_each_pair's_order": {"agree": 24, "disagree": 0, "too_close_to_tell": 4}, "mean_difference": -0.147, "mean_absolute_difference_as_percent_of_the_mean_size": 34.8, "mean_absolute_difference_in_changes_between_members_as_percent_of_their_mean_size": 38.2}, "RPBE against r²SCAN+rVV10": {"on_each_member's_sign": {"agree": 4, "disagree": 7, "too_close_to_tell": 1}, "on_each_pair's_order": {"agree": 52, "disagree": 7, "too_close_to_tell": 7}, "mean_difference": 0.593, "mean_absolute_difference_as_percent_of_the_mean_size": 169.7, "mean_absolute_difference_in_changes_between_members_as_percent_of_their_mean_size": 42.8}}}, {"quantity": "the adsorption energy, in eV", "methods_and_checks": ["Plane-wave PAW DFT on slabs in the DFT code, with no zero-point terms. A learned potential proposed the structures, r²SCAN+rVV10 converged them, and any other method is a single point on those. This sort of step missed our check against measurements. Against 3 measured activation energies of hydrides' and HCl's sticking on Si(001) and Ge(001), with zero-point terms added and the lowest of our mechanisms for each, r²SCAN+rVV10 was off by 0.33 eV on average (98% of their mean size), and too low in each. On the same structures the error was 0.26 eV (77%) in HSE06-D3(BJ), 0.21 eV (62%) in rev-vdW-DF2, 0.19 eV (57%) in RPBE. An apparent activation energy of sticking is only a rough measure of the saddle's energy from the gas. RPBE has no dispersion term, so can put a state that dispersion binds, as it does a large adsorbed molecule, far too high. The methods' agreement is therefore also counted without it."], "members": [{"member": "Al(CH₃)₃(g) → Al(CH₃)₂* + CH₃*", "note": "Its own record lists a doubt. The program warned of one of its states in RPBE.", "r²SCAN+rVV10": -1.52, "HSE06-D3(BJ)": -1.86, "rev-vdW-DF2": -1.57, "RPBE": -0.49, "ωB97M-V": -1.93}, {"member": "AlCl₃(g) → AlCl₂* + Cl*", "note": "Its own record lists a doubt. The program warned of one of its states in RPBE.", "r²SCAN+rVV10": -3.26, "HSE06-D3(BJ)": -3.75, "rev-vdW-DF2": -3.27, "RPBE": -2.21, "ωB97M-V": -3.77}, {"member": "B(CH₃)₃(g) → B(CH₃)₂* + CH₃*", "note": "Its own record lists a doubt. The program warned of one of its states in RPBE.", "r²SCAN+rVV10": -1.05, "HSE06-D3(BJ)": -1.31, "rev-vdW-DF2": -1.21, "RPBE": -0.05, "ωB97M-V": -1.46}, {"member": "C₃H₈(g) → CH(CH₃)₂* + H*", "note": "Its own record lists a doubt. The program warned of one of its states in rev-vdW-DF2 and RPBE.", "r²SCAN+rVV10": -0.31, "HSE06-D3(BJ)": -0.39, "rev-vdW-DF2": -0.31, "RPBE": 0.17, "ωB97M-V": -0.36}, {"member": "GeH₄(g) → GeH₃* + H*", "note": "Its own record lists a doubt. The program warned of one of its states in RPBE.", "r²SCAN+rVV10": -0.24, "HSE06-D3(BJ)": -0.36, "rev-vdW-DF2": -0.25, "RPBE": 0.09, "ωB97M-V": -0.27}, {"member": "NH₃(g) → NH₂* + H*", "note": "Its own record lists a doubt. The program warned of one of its states in RPBE.", "r²SCAN+rVV10": -1.16, "HSE06-D3(BJ)": -1.31, "rev-vdW-DF2": -1.27, "RPBE": -0.62, "ωB97M-V": -1.55}, {"member": "PH₃(g) → PH₂* + H*", "note": "Its own record lists a doubt. The program warned of one of its states in RPBE.", "r²SCAN+rVV10": -0.6, "HSE06-D3(BJ)": -0.86, "rev-vdW-DF2": -0.77, "RPBE": -0.18, "ωB97M-V": -0.64}, {"member": "SiCl₃CH₃(g) → SiCl₂CH₃* + Cl*", "note": "Its own record lists a doubt. The program warned of one of its states in rev-vdW-DF2 and RPBE.", "r²SCAN+rVV10": -0.42, "HSE06-D3(BJ)": -0.59, "rev-vdW-DF2": -0.43, "RPBE": 0.15}, {"member": "SiCl₄(g) → SiCl₃* + Cl*", "note": "Its own record lists a doubt. The program warned of one of its states in RPBE.", "r²SCAN+rVV10": -0.4, "HSE06-D3(BJ)": -0.58, "rev-vdW-DF2": -0.41, "RPBE": 0.19}, {"member": "SiF₄(g) → SiF₃* + F*", "note": "Its own record lists a doubt. The program warned of one of its states in rev-vdW-DF2 and RPBE.", "r²SCAN+rVV10": -0.3, "HSE06-D3(BJ)": -0.34, "rev-vdW-DF2": -0.26, "RPBE": 0.08}, {"member": "SiHCl₃(g) → SiCl₃* + H*", "note": "Its own record lists a doubt. The program warned of one of its states in rev-vdW-DF2 and RPBE.", "r²SCAN+rVV10": -0.4, "HSE06-D3(BJ)": -0.6, "rev-vdW-DF2": -0.43, "RPBE": 0.15, "ωB97M-V": -0.46}, {"member": "SiHCl₃(g) → SiHCl₂* + Cl*", "note": "Its own record lists a doubt. The program warned of one of its states in RPBE.", "r²SCAN+rVV10": -0.39, "HSE06-D3(BJ)": -0.56, "rev-vdW-DF2": -0.4, "RPBE": 0.16}, {"member": "SiH₃CH₃(g) → SiH₂CH₃* + H*", "note": "Its own record lists a doubt. The program warned of one of its states in rev-vdW-DF2 and RPBE.", "r²SCAN+rVV10": -0.26, "HSE06-D3(BJ)": -0.39, "rev-vdW-DF2": -0.28, "RPBE": 0.11, "ωB97M-V": -0.32}, {"member": "SiH₄(g) → SiH₃* + H*", "note": "Its own record lists a doubt. The program warned of one of its states in RPBE.", "r²SCAN+rVV10": -0.25, "HSE06-D3(BJ)": -0.37, "rev-vdW-DF2": -0.27, "RPBE": 0.08, "ωB97M-V": -0.28}], "agreement": {"margin": 0.03, "all methods but RPBE": {"on_each_member's_sign": {"agree": 14, "disagree": 0}, "on_each_pair's_order": {"agree": 74, "disagree": 1, "too_close_to_tell": 16}}, "all methods": {"on_each_member's_sign": {"agree": 5, "disagree": 9}, "on_each_pair's_order": {"agree": 52, "disagree": 23, "too_close_to_tell": 16}}, "HSE06-D3(BJ) against r²SCAN+rVV10": {"on_each_member's_sign": {"agree": 14, "disagree": 0}, "on_each_pair's_order": {"agree": 74, "disagree": 1, "too_close_to_tell": 16}, "mean_difference": -0.194, "mean_absolute_difference_as_percent_of_the_mean_size": 25.7, "mean_absolute_difference_in_changes_between_members_as_percent_of_their_mean_size": 16.7}, "rev-vdW-DF2 against r²SCAN+rVV10": {"on_each_member's_sign": {"agree": 14, "disagree": 0}, "on_each_pair's_order": {"agree": 77, "disagree": 0, "too_close_to_tell": 14}, "mean_difference": -0.0407, "mean_absolute_difference_as_percent_of_the_mean_size": 6.2, "mean_absolute_difference_in_changes_between_members_as_percent_of_their_mean_size": 8.5}, "ωB97M-V against r²SCAN+rVV10": {"on_each_member's_sign": {"agree": 10, "disagree": 0}, "on_each_pair's_order": {"agree": 42, "disagree": 0, "too_close_to_tell": 3}, "mean_difference": -0.199, "mean_absolute_difference_as_percent_of_the_mean_size": 22.0, "mean_absolute_difference_in_changes_between_members_as_percent_of_their_mean_size": 22.9}, "RPBE against r²SCAN+rVV10": {"on_each_member's_sign": {"agree": 5, "disagree": 9}, "on_each_pair's_order": {"agree": 53, "disagree": 21, "too_close_to_tell": 17}, "mean_difference": 0.585, "mean_absolute_difference_as_percent_of_the_mean_size": 77.6, "mean_absolute_difference_in_changes_between_members_as_percent_of_their_mean_size": 36.9}}}, {"quantity": "the reaction energy, in eV", "methods_and_checks": ["Plane-wave PAW DFT on slabs in the DFT code, with no zero-point terms. A learned potential proposed the structures, r²SCAN+rVV10 converged them, and any other method is a single point on those. This sort of step missed our check against measurements. Against 3 measured activation energies of hydrides' and HCl's sticking on Si(001) and Ge(001), with zero-point terms added and the lowest of our mechanisms for each, r²SCAN+rVV10 was off by 0.33 eV on average (98% of their mean size), and too low in each. On the same structures the error was 0.26 eV (77%) in HSE06-D3(BJ), 0.21 eV (62%) in rev-vdW-DF2, 0.19 eV (57%) in RPBE. An apparent activation energy of sticking is only a rough measure of the saddle's energy from the gas. RPBE has no dispersion term, so can put a state that dispersion binds, as it does a large adsorbed molecule, far too high. The methods' agreement is therefore also counted without it."], "members": [{"member": "Al(CH₃)₃(g) → Al(CH₃)₂* + CH₃*", "note": "Its own record lists a doubt. The program warned of one of its states in RPBE.", "r²SCAN+rVV10": -2.92, "HSE06-D3(BJ)": -3.32, "rev-vdW-DF2": -2.92, "RPBE": -1.8, "ωB97M-V": -3.44}, {"member": "B(CH₃)₃(g) → B(CH₃)₂* + CH₃*", "note": "Its own record lists a doubt. The program warned of one of its states in RPBE.", "r²SCAN+rVV10": -2.43, "HSE06-D3(BJ)": -2.7, "rev-vdW-DF2": -2.41, "RPBE": -1.25, "ωB97M-V": -2.97}, {"member": "BH₃(g) → BH₂* + H*", "note": "Its own record lists a doubt. The program warned of one of its states in RPBE.", "r²SCAN+rVV10": -2.8, "HSE06-D3(BJ)": -3.01, "rev-vdW-DF2": -2.8, "RPBE": -2.27, "ωB97M-V": -3.22}, {"member": "CH₃Cl(g) → CH₃* + Cl*", "note": "Its own record lists a doubt. The program warned of one of its states in RPBE.", "r²SCAN+rVV10": -4.67, "HSE06-D3(BJ)": -4.87, "rev-vdW-DF2": -4.5, "RPBE": -3.61, "ωB97M-V": -5.2}, {"member": "C₃H₈(g) → CH(CH₃)₂* + H*", "note": "Its own record lists a doubt. The program warned of one of its states in RPBE.", "r²SCAN+rVV10": -2.43, "HSE06-D3(BJ)": -2.66, "rev-vdW-DF2": -2.42, "RPBE": -1.39, "ωB97M-V": -3.0}, {"member": "GeH₄(g) → GeH₃* + H*", "note": "Its own record lists a doubt. The program warned of one of its states in RPBE.", "r²SCAN+rVV10": -3.11, "HSE06-D3(BJ)": -3.45, "rev-vdW-DF2": -3.11, "RPBE": -2.43, "ωB97M-V": -3.6}, {"member": "H₂O(g) → OH* + H*", "note": "Its own record lists a doubt. The program warned of one of its states in RPBE.", "r²SCAN+rVV10": -4.06, "HSE06-D3(BJ)": -4.11, "rev-vdW-DF2": -3.93, "RPBE": -3.36, "ωB97M-V": -4.52}, {"member": "NH₃(g) → NH₂* + H*", "note": "Its own record lists a doubt. The program warned of one of its states in RPBE.", "r²SCAN+rVV10": -3.5, "HSE06-D3(BJ)": -3.62, "rev-vdW-DF2": -3.41, "RPBE": -2.78, "ωB97M-V": -4.0}, {"member": "PH₃(g) → PH₂* + H*", "note": "Its own record lists a doubt. The program warned of one of its states in RPBE.", "r²SCAN+rVV10": -3.18, "HSE06-D3(BJ)": -3.49, "rev-vdW-DF2": -3.16, "RPBE": -2.48, "ωB97M-V": -3.65}, {"member": "SiCl₃CH₃(g) → SiCl₂CH₃* + Cl*", "note": "Its own record lists a doubt. The program warned of one of its states in RPBE.", "r²SCAN+rVV10": -2.88, "HSE06-D3(BJ)": -3.35, "rev-vdW-DF2": -2.91, "RPBE": -1.58}, {"member": "SiCl₄(g) → SiCl₃* + Cl*", "note": "Its own record lists a doubt. The program warned of one of its states in RPBE.", "r²SCAN+rVV10": -3.04, "HSE06-D3(BJ)": -3.54, "rev-vdW-DF2": -3.09, "RPBE": -1.81}, {"member": "SiF₄(g) → SiF₃* + F*", "note": "Its own record lists a doubt. The program warned of one of its states in RPBE.", "r²SCAN+rVV10": -3.1, "HSE06-D3(BJ)": -3.33, "rev-vdW-DF2": -3.08, "RPBE": -2.32}, {"member": "SiHCl₃(g) → SiCl₃* + H*", "note": "Its own record lists a doubt. The program warned of one of its states in RPBE.", "r²SCAN+rVV10": -3.03, "HSE06-D3(BJ)": -3.49, "rev-vdW-DF2": -3.09, "RPBE": -2.06, "ωB97M-V": -3.54}, {"member": "SiHCl₃(g) → SiHCl₂* + Cl*", "note": "Its own record lists a doubt. The program warned of one of its states in RPBE.", "r²SCAN+rVV10": -3.12, "HSE06-D3(BJ)": -3.59, "rev-vdW-DF2": -3.13, "RPBE": -1.95}, {"member": "SiH₂Cl₂(g) → SiHCl₂* + H*", "note": "Its own record lists a doubt. The program warned of one of its states in RPBE.", "r²SCAN+rVV10": -3.08, "HSE06-D3(BJ)": -3.51, "rev-vdW-DF2": -3.11, "RPBE": -2.22, "ωB97M-V": -3.58}, {"member": "SiH₂Cl₂(g) → SiH₂Cl* + Cl*", "note": "Its own record lists a doubt. The program warned of one of its states in RPBE.", "r²SCAN+rVV10": -3.14, "HSE06-D3(BJ)": -3.59, "rev-vdW-DF2": -3.15, "RPBE": -2.11, "ωB97M-V": -3.67}, {"member": "SiH₃CH₃(g) → SiH₂CH₃* + H*", "note": "Its own record lists a doubt. The program warned of one of its states in RPBE.", "r²SCAN+rVV10": -2.91, "HSE06-D3(BJ)": -3.28, "rev-vdW-DF2": -2.93, "RPBE": -2.19, "ωB97M-V": -3.39}, {"member": "SiH₃Cl(g) → SiH₃* + Cl*", "note": "Its own record lists a doubt. The program warned of one of its states in RPBE.", "r²SCAN+rVV10": -3.11, "HSE06-D3(BJ)": -3.5, "rev-vdW-DF2": -3.1, "RPBE": -2.16, "ωB97M-V": -3.61}, {"member": "SiH₄(g) → SiH₃* + H*", "note": "Its own record lists a doubt. The program warned of one of its states in RPBE.", "r²SCAN+rVV10": -2.93, "HSE06-D3(BJ)": -3.28, "rev-vdW-DF2": -2.94, "RPBE": -2.3, "ωB97M-V": -3.39}, {"member": "Si₂H₆(g) → SiH₃* + SiH₃*", "note": "Its own record lists a doubt. The program warned of one of its states in RPBE.", "r²SCAN+rVV10": -2.66, "HSE06-D3(BJ)": -3.16, "rev-vdW-DF2": -2.7, "RPBE": -1.63, "ωB97M-V": -3.2}], "agreement": {"margin": 0.03, "all methods but RPBE": {"on_each_member's_sign": {"agree": 20, "disagree": 0}, "on_each_pair's_order": {"agree": 150, "disagree": 10, "too_close_to_tell": 30}}, "all methods": {"on_each_member's_sign": {"agree": 20, "disagree": 0}, "on_each_pair's_order": {"agree": 122, "disagree": 48, "too_close_to_tell": 20}}, "HSE06-D3(BJ) against r²SCAN+rVV10": {"on_each_member's_sign": {"agree": 20, "disagree": 0}, "on_each_pair's_order": {"agree": 151, "disagree": 10, "too_close_to_tell": 29}, "mean_difference": -0.338, "mean_absolute_difference_as_percent_of_the_mean_size": 10.9, "mean_absolute_difference_in_changes_between_members_as_percent_of_their_mean_size": 30.2}, "rev-vdW-DF2 against r²SCAN+rVV10": {"on_each_member's_sign": {"agree": 20, "disagree": 0}, "on_each_pair's_order": {"agree": 159, "disagree": 0, "too_close_to_tell": 31}, "mean_difference": 0.0105, "mean_absolute_difference_as_percent_of_the_mean_size": 1.2, "mean_absolute_difference_in_changes_between_members_as_percent_of_their_mean_size": 11.8}, "ωB97M-V against r²SCAN+rVV10": {"on_each_member's_sign": {"agree": 16, "disagree": 0}, "on_each_pair's_order": {"agree": 109, "disagree": 0, "too_close_to_tell": 11}, "mean_difference": -0.501, "mean_absolute_difference_as_percent_of_the_mean_size": 16.1, "mean_absolute_difference_in_changes_between_members_as_percent_of_their_mean_size": 7.4}, "RPBE against r²SCAN+rVV10": {"on_each_member's_sign": {"agree": 20, "disagree": 0}, "on_each_pair's_order": {"agree": 143, "disagree": 24, "too_close_to_tell": 23}, "mean_difference": 0.92, "mean_absolute_difference_as_percent_of_the_mean_size": 29.6, "mean_absolute_difference_in_changes_between_members_as_percent_of_their_mean_size": 52.8}}}]}